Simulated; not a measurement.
{"formula": "GeSi", "space_group": "F-43m", "property": "a dopant's or impurity's charge states, levels and formation energy", "of": {"defect": "interstitial Ar"}, "series": ["Guests between the atoms in GeSi (F-43m)", "Ar between the atoms in different crystals"], "results": {"r²SCAN": {"method": {"name": "r²SCAN supercell at one k-point, searched from several starting structures in PBEsol, corrected for its size, and set against HSE06's band edges, with the energies of the states that are stable or nearly so from a larger supercell of 128 atoms at four k-points", "program": "VASP 6.6.1 for the supercells and the alignment of the band edges, and our DFT code for the host's permittivities, gap in HSE06 and competing phases, with our own scripts for the search, the relaxations and the size correction", "known_error": "As it's run here, against 10 measured levels of interstitials (all in Si or Ge), this method was 0.08 eV off on average, or 7% of the gap (18% at worst), where guessing mid-gap is 27% off. Any that it didn't find in the gap (2) count as at its edge. That passed our mark. The tests of the method as it's run here weren't blind: the calculation, and our rules for which values count, were refined after results on those cases had been seen, though nothing was fitted to them. Formation energies were checked only for 8 interstitial 3d metals in Si, and were 0.43 eV (16%) from measured ones on average, and mostly too low.", "formation_energies": "They are VASP's, all lowered by 0.05 eV, which is our DFT code's difference from it on single points at a charge of 0, each with its own elements. That is because VASP's PAW files here are lighter."}, "values": {"host_band_gap_in_HSE06_eV": 1.09, "stable_charges": [0], "transition_levels": [], "formation_energy_with_fermi_level_at_valence_band_top_eV": {"0": 5.88}, "formation_energy_with_fermi_level_in_mid_gap_eV": 5.88, "growth_for_these_energies": {"favours_the_defect": "most", "chemical_potentials_from_elements_at_0_K_eV": {"Ar": 0.0}, "in_equilibrium_with": ["elemental Ar"]}}, "bader_charges": {"method": "Bader's partition of r²SCAN's density in our DFT code, on VASP's structures and spins, in units of e. They are usually much smaller than formal charges.", "by_the_cell's_charge": {"0": {"guest": -0.22, "nearest_neighbours": [{"element": "Ge", "count": 6, "mean_charge": -0.27, "in_the_perfect_crystal": -0.34}, {"element": "Si", "count": 4, "mean_charge": 0.31, "in_the_perfect_crystal": 0.34}]}}}, "second_code": {"method": "Our DFT code repeated the stable states in r²SCAN as single points on VASP's structures and spins, with its own PAW files and its own energies of the elements. It then searched each for a lower electronic state, with the spin free and the atoms held. The structures, the band edges, any change in a larger supercell and any hydrogen-like estimate are taken from the first calculation, so those aren't checked.", "formation_energy_from_the_elements_in_mid_gap": {"VASP_eV": 5.93, "dft_eV": 5.88, "difference_as_percent": -0.8}, "search_by_charge": {"0": "It found no state more than 0.05 eV lower."}}}, "HSE06": {"method": {"name": "HSE06 supercell at one k-point, with the atoms relaxed from where r²SCAN left them after a search in PBEsol, and corrected for its size, with r²SCAN's changes of energy in a larger supercell of 128 atoms at four k-points", "program": "Our DFT code, after the semilocal runs in VASP 6.6.1, with our own scripts for the search, the relaxations and the size correction", "known_error": "As it's run here, against 9 measured levels of interstitials (all in Si or Ge), this method was 0.13 eV off on average, or 12% of the gap (28% at worst), where guessing mid-gap is 26% off. Any that it didn't find in the gap (2) count as at its edge. That missed our pass mark, since it lacked over a fifth of the levels. It gave no value for 1 more. The tests of the method as it's run here weren't blind: the calculation, and our rules for which values count, were refined after results on those cases had been seen, though nothing was fitted to them."}, "values": {"host_band_gap_eV": 1.09, "stable_charges": [0], "transition_levels": []}}, "DD-RSH-CAM": {"method": {"name": "DD-RSH-CAM supercell at one k-point, with the atoms relaxed from where r²SCAN left them after a search in PBEsol, and corrected for its size, with r²SCAN's changes of energy in a larger supercell of 128 atoms at four k-points", "program": "Our DFT code, after the semilocal runs in VASP 6.6.1, with our own scripts for the search, the relaxations and the size correction", "known_error": "As it's run here, against 9 measured levels of interstitials (all in Si or Ge), this method was 0.23 eV off on average, or 20% of the gap (54% at worst), and mostly too high, where guessing mid-gap is 26% off. Any that it didn't find in the gap (2) count as at its edge. That missed our pass mark, since it lacked over a fifth of the levels. It gave no value for 1 more. The tests of the method as it's run here weren't blind: the calculation, and our rules for which values count, were refined after results on those cases had been seen, though nothing was fitted to them."}, "values": {"host_band_gap_eV": 1.01, "stable_charges": [0], "transition_levels": []}}}, "agreement": "The functionals r²SCAN, HSE06 and DD-RSH-CAM agree that this defect stays neutral, with no donor or acceptor level. These results aren't independent: the hybrids start from r²SCAN's structures and spins, or from each other's, and try no other charge, and r²SCAN takes HSE06's band edges.", "formation_energy_from_the_elements_in_mid_gap": {"about": "The guest comes from its element at 0 K, and any atom that it replaces returns to its own, so no compound limits their chemical potentials. The Fermi level is in the middle of HSE06's gap, and each method has its own lowest charge there. The elements have r²SCAN's structures and magnetic orders in each method, but for weak moments and moves worth under 0.05 eV, and any change that r²SCAN found in a larger supercell is added in each. Unless it's noted otherwise, the r²SCAN and rev-vdW-DF2 values are VASP's, shifted by our DFT code's difference from it on single points in r²SCAN. The HSE06 value comes from the same code and supercells as its levels, with no dispersion forces. The rev-vdW-DF2 value comes from single points in VASP on r²SCAN's structures and spins, at each charge within 0.5 eV of the lowest in r²SCAN. HSE06's and rev-vdW-DF2's formation energies haven't been checked against measurements.", "r²SCAN": {"program": "VASP, shifted towards our DFT code", "charge": 0, "energy_eV": 5.88}, "HSE06": {"program": "our DFT code", "charge": 0, "energy_eV": 5.86, "by_charge_with_fermi_level_at_valence_band_top_eV": {"0": 5.86}}, "rev-vdW-DF2": {"program": "VASP, shifted towards our DFT code", "charge": 0, "energy_eV": 5.33}, "agreement": {"on_the_sign": "they agree", "spread_eV": 0.55, "spread_as_percent_of_the_mean_size": 10}}, "explaining_quantities": {"about": "These are for the first supercell, and the charges that came out stable, except those whose energy is only an estimate. Each functional relaxes from the last one's structure, and stops once it's predicted to gain under 8 meV more (16 in r²SCAN, after its first step), so distances may be a few hundredths of an Å off its own minimum, or still the last one's. One k-point can split bonds that should be equal, by as much as 6% for a soft centre in a narrow gap, and so a splitting of that size doesn't show a real distortion. A guest's move off its site may be false too. Orbitals are Kohn–Sham ones at the supercell's one k-point, which misses the band edges, and count from that functional's own valence-band top with no correction for the cell's charge, so they aren't transition levels. The nearest atoms needn't all be bonded.", "host_band_edges_on_r²SCAN's_structure_with_the_mean_potentials_aligned": {"r²SCAN": {"valence_band_top_eV": 0.0, "conduction_band_bottom_eV": 0.78}, "HSE06": {"valence_band_top_eV": -0.21, "conduction_band_bottom_eV": 0.89}}, "host_static_permittivity_in_r²SCAN_principal_values": [13.0, 13.0, 13.0], "r²SCAN": {"moments_and_shares": "within VASP's atomic spheres", "by_charge": {"0": {"no_atom_moved_in_this_functional": true, "nearest_atoms_Å": {"Si": [2.55, 2.55, 2.55, 2.55], "Ge": [2.85, 2.85, 2.85, 2.85, 2.85, 2.86]}, "largest_move_of_a_host_atom_Å": 0.15, "the_cell's_moment_μB": 0, "highest_filled_orbital": {"eV": -0.19, "percent_on_the_guest": 0}, "lowest_empty_orbital": {"eV": 1.21, "percent_on_the_guest": 1}}}}, "HSE06": {"moments_and_shares": "Hirshfeld's and Voronoi's, in our DFT code", "by_charge": {"0": {"no_atom_moved_in_this_functional": true, "nearest_atoms_Å": {"Si": [2.55, 2.55, 2.55, 2.55], "Ge": [2.85, 2.85, 2.85, 2.85, 2.85, 2.86]}, "largest_move_of_a_host_atom_Å": 0.15, "the_cell's_moment_μB": 0, "highest_filled_orbital": {"eV": -0.26, "percent_on_the_guest": 1}, "lowest_empty_orbital": {"eV": 1.56, "percent_on_the_guest": 1}}}}, "DD-RSH-CAM": {"moments_and_shares": "Hirshfeld's and Voronoi's, in our DFT code", "by_charge": {"0": {"no_atom_moved_in_this_functional": true, "nearest_atoms_Å": {"Si": [2.55, 2.55, 2.55, 2.55], "Ge": [2.85, 2.85, 2.85, 2.85, 2.85, 2.86]}, "largest_move_of_a_host_atom_Å": 0.15, "the_cell's_moment_μB": 0, "highest_filled_orbital": {"eV": -0.24, "percent_on_the_guest": 1}, "lowest_empty_orbital": {"eV": 1.46, "percent_on_the_guest": 1}}}}}, "structure": {"host": {"relaxed_in": "r²SCAN", "relaxed_by": "our DFT code", "cell": {"a": 5.547}, "sites": [["Ge", "4a", 0, 0, 0], ["Si", "4c", 0.25, 0.25, 0.25]], "starting_structure": "a calculated one from the Materials Project"}, "defect_in_r²SCAN": {"supercell_vectors_Å": [[-8.32, 0.0, 8.32], [0.0, 8.32, 8.32], [-8.32, 8.32, 0.0]], "the_16_nearest_atoms_from_the_guest_by_charge_Å": {"0": [["Si", 1.47, 1.47, -1.47], ["Si", -1.47, -1.47, -1.47], ["Si", -1.47, 1.48, 1.47], ["Si", 1.47, -1.47, 1.48], ["Ge", 0.0, 2.85, 0.0], ["Ge", -0.01, 0.0, -2.85], ["Ge", -2.85, 0.0, 0.0], ["Ge", 2.85, 0.0, 0.01], ["Ge", 0.01, 0.0, 2.85], ["Ge", 0.0, -2.86, 0.0], ["Si", 1.39, -1.38, -4.18], ["Si", -1.39, -1.38, 4.18], ["Si", 4.18, -1.38, -1.39], ["Si", -4.18, 1.4, -1.39], ["Si", 1.39, -4.18, -1.39], ["Si", -4.18, -1.38, 1.39]]}}}, "notes": {"on all the methods": ["Charges from +2 to −2 were calculated, in a supercell of 54 atoms whose images lie 11.8 Å apart. There, at one mean-value k-point, away from Γ, VASP relaxed 23 defect structures with PBEsol, and then, with r²SCAN, the best at each charge that the defect held. A relaxation stops, often at its first step in the second functional, once it is predicted to gain under 4 meV more in the first or 8 meV in the second (16 after its first step), and that gain is counted. One that runs out of steps may have up to 50 meV left. The size correction (after Kumagai and Oba) uses a static permittivity of 13.0. Of the structures in PBEsol, 12 began from random places, at a charge of 0. Where PBEsol left other forms near the best there, the lowest few were relaxed in r²SCAN too. That stage found no clearly lower state that is counted.", "At a charge of 0, it has 4 Si at 2.55 Å and 6 Ge at 2.85 Å.", "Only its likeliest places and some random ones were calculated, so a lower one may have been missed.", "A guest that takes a host atom's site, and leaves that atom between the others, can count as this defect too, but the search often misses such forms. The values aren't compared with those of the two as separate defects, which may cost less.", "Only the nearest neighbours are listed, so longer bonds may be left out.", "Every value leaves out spin–orbit coupling, which in r²SCAN narrows the host's gap by 0.06 eV (7%).", "The host was relaxed with its symmetry kept. On a coarser k-mesh that both codes took, VASP's gap with the supercell's PAW files differs from our DFT code's in HSE06 by +0.009 eV (+0.9%), and in DD-RSH-CAM by +0.058 eV (+5.8%). The conduction-band bottom is set by our DFT code's gap, so depths below it from VASP's cells would change by as much against VASP's own.", "DD-RSH-CAM's share of exact exchange comes from the electronic permittivity in r²SCAN, and wasn't made self-consistent. Fitted to the screening in the random-phase approximation on r²SCAN's bands, its inverse range is 1.22 Å⁻¹.", "The search can still miss a lower structure. In 91 settled defects of a random sample, twelve further random starting structures at each charge that they held lowered the least energy at some Fermi level by over 0.1 eV in 11, in r²SCAN's first supercell. The median of those falls was 0.4 eV (17% of the gap), and the largest 1.9 eV. Counting unstable charges too, 27 of 424 states fell by over 0.1 eV. This record's values include no such further random structures.", "To scale any error here, 0.1 eV is 9.1% of this crystal's gap in HSE06. The tests and other runs of ours that the methods' notes cite mostly used earlier builds of the programs."], "on r²SCAN": ["Aligned by the mean electrostatic potential, HSE06's valence-band top lies 0.21 eV below r²SCAN's, and its conduction-band bottom 0.11 eV above r²SCAN's, whose gap is 0.78 eV with the supercell's settings. Unless it is said below, a deep level stays put while those edges move, so its depth changes by that edge's shift.", "With r²SCAN, VASP also relaxed the states that are stable or nearly so in a larger supercell, of 128 atoms whose images lie 15.7 Å apart, and corrected them likewise. That changed their energies by −0.10 eV at 0. In that cell they and the perfect crystal were last relaxed with four k-points in place of one, which by itself changed their energies by up to 0.01 eV. The results include those changes, while the structures are the first cell's. Any other charge takes the change of the nearest one that was repeated. Counting from the valence-band top, the first cell alone gave no level in the gap. A still larger cell might move the formation energy by up to as much again, either way.", "The defect is neutral at every Fermi level, with no level in the gap.", "The chemical potentials rest on energies at 0 K in r²SCAN, by our DFT code, of the elements, the host and any competing phases, each relaxed within its symmetry and searched for lower magnetic states in small cells. Those phases were picked from lists of known and predicted crystals by earlier calculations and learned potentials' estimates, so one may have been missed. Unmeasured cells that seem to be only the host with a little of the guest weren't counted."], "on HSE06": ["Our DFT code then relaxed the perfect cell and one of the defect's structures in HSE06, on the same lattice. The perfect cell's atoms hardly moved. The valence-band top is the perfect cell's highest level, moved by HSE06's step from its k-point to the true top, and the gap of 1.1 eV is HSE06's by our DFT code.", "At each structure's end our DFT code searched for a lower electronic state, with the net spin free. The atoms were held in that search, so it can miss a state that is lower only once they have moved. For the states that count it found none more than 0.03 eV lower.", "With r²SCAN, VASP also relaxed the states that are stable or nearly so in a larger supercell, of 128 atoms whose images lie 15.7 Å apart, and corrected them likewise. That changed their energies by −0.10 eV at 0. In that cell they and the perfect crystal were last relaxed with four k-points in place of one, which by itself changed their energies by up to 0.01 eV. HSE06 wasn't run in that cell, and its energies at those charges are given the same changes. Any other charge takes the change of the nearest one that was repeated.", "The defect is neutral at every Fermi level, with no level found in the gap. No positive state was found to be stable in the gap. No negative state was found to be stable in the gap.", "Counting from the valence-band top, the study from r²SCAN's energies, in the same gap, has no level in the gap.", "The defect's own relaxation in HSE06 gained 0.00 eV at 0."], "on DD-RSH-CAM": ["Our DFT code then relaxed the perfect cell and one of the defect's structures in DD-RSH-CAM, on the same lattice. The perfect cell's atoms hardly moved. The valence-band top is the perfect cell's highest level, moved by DD-RSH-CAM's step from its k-point to the true top, and the gap of 1.0 eV is DD-RSH-CAM's by our DFT code. DD-RSH-CAM's share of exact exchange falls from 100% at short range to 8% at long range, which is the inverse of the crystal's electronic permittivity, and is half way between at 0.4 Å.", "At each structure's end our DFT code searched for a lower electronic state, with the net spin free. The atoms were held in that search, so it can miss a state that is lower only once they have moved. For the states that count it found none more than 0.03 eV lower.", "With r²SCAN, VASP also relaxed the states that are stable or nearly so in a larger supercell, of 128 atoms whose images lie 15.7 Å apart, and corrected them likewise. That changed their energies by −0.10 eV at 0. In that cell they and the perfect crystal were last relaxed with four k-points in place of one, which by itself changed their energies by up to 0.01 eV. DD-RSH-CAM wasn't run in that cell, and its energies at those charges are given the same changes. Any other charge takes the change of the nearest one that was repeated.", "The defect is neutral at every Fermi level, with no level found in the gap. No positive state was found to be stable in the gap. No negative state was found to be stable in the gap.", "Counting from the valence-band top, the study from r²SCAN's energies, in HSE06's gap of 1.1 eV, has no level in the gap.", "The defect's own relaxation in DD-RSH-CAM gained 0.00 eV at 0."]}, "run_times": ["HSE06 single point, with a search for lower states, in our DFT code (54 atoms): 12 s on one H200.", "HSE06 relaxation, with a search for lower states, in our DFT code (54 atoms): 13 s on one H200.", "HSE06 band edges of the host in our DFT code (2 atoms): 5 s on 16 vCPUs (AMD EPYC).", "HSE06 relaxation, with a search for lower states, in our DFT code (55 atoms): 188 s on 8 vCPUs (AMD EPYC).", "DD-RSH-CAM single point, with a search for lower states, in our DFT code (54 atoms): 16 s on one H200.", "DD-RSH-CAM relaxation, with a search for lower states, in our DFT code (54 atoms): 13 s on one H100.", "DD-RSH-CAM band edges of the host in our DFT code (2 atoms): 7 s on 16 vCPUs (AMD EPYC).", "DD-RSH-CAM relaxation, with a search for lower states, in our DFT code (55 atoms): 229 s on 8 vCPUs (AMD EPYC).", "HSE06 single point of a reference in our DFT code (1 atoms): 5 s on 8 vCPUs (AMD EPYC).", "r²SCAN single point, with a search for lower states, in our DFT code, 2 runs (54 to 55 atoms): 35 to 47 s each on 8 vCPUs (AMD EPYC, Intel Xeon).", "r²SCAN single point of a reference in our DFT code (1 atoms): 5 s on 8 vCPUs (AMD EPYC)."]}